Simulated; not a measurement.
{"formula": "C8H14N2O9Sr", "space_group": "C2/c", "property": "relaxed structure and formation energy", "method": {"name": "r²SCAN+rVV10", "program": "dft", "known_error": "On molecular and organic crystals with hydrogen in our tests, none with a Hubbard U, it put 14 formation energies 0.1 eV per atom below their measured enthalpies, and made volumes 5% too small, on average. Its competing phases and elements may have used any of our builds. Put on one zero, their energies agreed within 0.13 meV per atom in nine of ten, but about one magnetic run in fifty ended in another state."}, "notes": ["The hull is built from a list of measured and predicted phases of these elements, in the same method. Most of those were relaxed by a learned potential and then loosely by DFT, which in a few left the potential's cell as it was.", "The formation energy leaves out zero-point energy, which matters with so much hydrogen.", "An organic compound can lie far above the hull and still keep, since its bonds change only over high barriers.", "The groups are judged by their atoms' distances, and leave out bonds to metals.", "A label such as C1 counts that element's sites, in the structure's order.", "The formation energy is relative to fcc Sr (ferromagnetic in r²SCAN+rVV10, unlike the real metal; the moments lower that metal by about 8 meV per Sr atom), graphite, O₂ molecules, N₂ molecules and H₂ molecules.", "Our list of phases has no other structure of this formula, so none was compared.", "The gap in r²SCAN+rVV10 is typically 20 to 30% too narrow, by our tests."], "caution": "Some of these results are doubtful; see the notes after them.", "values": {"formation_energy_eV_per_atom": -0.858, "energy_above_hull_meV_per_atom": 127, "cohesive_energy_eV_per_atom": 4.73, "band_gap_eV": 4.91, "gap_is_direct": true, "least_direct_gap_eV": 4.91, "density_g_per_cm3": 2.01, "volume_Å3_per_atom": 8.97, "magnetic_order": "none", "covalent_groups_of_non_metals_per_formula_unit": {"C8H8N2O6": 1, "H2O": 3}, "dimensions_of_bonding": 3, "is_polar": false, "nearest_neighbours_Å": {"O–H": 0.97, "C–H": 1.09, "C–O": 1.24, "C–N": 1.34, "Sr–O": 2.52}, "neighbours": {"Sr": "9 O at 2.52 to 2.89 Å", "C1": "2 O at 1.25 and 1.27 Å (124° apart) and 1 C at 1.52 Å", "C2 and C4": "2 H at 1.09 to 1.10 Å (106 to 107° apart), 1 N at 1.45 Å and 1 C at 1.50 to 1.52 Å (N–C–C 114 to 117°)", "C3": "1 O at 1.24 Å, 1 N at 1.34 Å (O–C–N 124°) and 1 C at 1.50 Å", "O1 and O3": "2 H at 0.97 to 0.98 Å (105° apart) and 1 Sr at 2.52 to 2.57 Å", "O2": "1 C at 1.27 Å and 2 Sr at 2.57 and 2.70 Å", "O4": "1 C at 1.25 Å and 1 Sr at 2.89 Å", "O5": "1 C at 1.24 Å", "N": "3 C (1 at 1.34 and 2 at 1.45 Å)", "H1": "1 O at 0.97 Å, facing 1 O at 1.93 Å (O–H···O 159°)", "H2 and H3": "1 O at 0.98 Å, facing 1 O at 1.74 to 1.75 Å (O–H···O 175°)", "H4, H5, H6 and H7": "1 C at 1.09 to 1.10 Å"}, "shortest_distances_of_other_pairs_Å": {"Sr–C": 3.11}, "lowest_mixture_of_other_formulas": [{"formula": "(NH4)2CO3·H2O", "space_group": "Pnma", "share_of_atoms": 0.5, "formation_energy_eV_per_atom": -0.855, "structure_is_from": "OQMD"}, {"formula": "H2O", "space_group": "R-3", "share_of_atoms": 0.176, "formation_energy_eV_per_atom": -1.067, "structure_is_from": "the Materials Project"}, {"formula": "C", "share_of_atoms": 0.176}, {"formula": "SrCO3", "space_group": "Pnma", "share_of_atoms": 0.147, "formation_energy_eV_per_atom": -2.512, "structure_is_from": "the Materials Project"}], "energy_above_that_mixture_meV_per_atom": 127}, "structure": {"cell": {"a": 23.526, "b": 6.633, "c": 7.964, "beta": 100.95}, "sites": [["Sr", "4e", 0, 0.125, 0.25], ["C", "8f", 0.0912, 0.1765, 0.9411], ["C", "8f", 0.1375, 0.2603, 0.0839], ["C", "8f", 0.2142, 0.4284, 0.9738], ["C", "8f", 0.2267, 0.0767, 0.0717], ["O", "4e", 0, 0.5046, 0.25], ["O", "8f", 0.0406, 0.1687, 0.975], ["O", "8f", 0.0804, 0.2732, 0.4815], ["O", "8f", 0.1037, 0.1191, 0.8033], ["O", "8f", 0.1864, 0.4127, 0.446], ["N", "8f", 0.195, 0.2649, 0.0438], ["H", "8f", 0.011, 0.4066, 0.8474], ["H", "8f", 0.0873, 0.2227, 0.5986], ["H", "8f", 0.1175, 0.329, 0.4655], ["H", "8f", 0.1244, 0.4109, 0.1158], ["H", "8f", 0.1385, 0.1655, 0.1966], ["H", "8f", 0.2014, 0.0453, 0.5005], ["H", "8f", 0.2323, 0.0363, 0.2073]], "relaxed_in": "r²SCAN+rVV10", "before_relaxation": {"source": "a measured one from the Crystallography Open Database", "space_group": "C2/c", "cell": {"a": 23.621, "b": 6.943, "c": 8.086, "beta": 104.07}, "sites": [["Sr", "4e", 0, 0.1198, 0.25], ["C", "8f", 0.0905, 0.1719, 0.9488], ["C", "8f", 0.1398, 0.2511, 0.089], ["C", "8f", 0.2136, 0.4197, 0.983], ["C", "8f", 0.2286, 0.0793, 0.0643], ["O", "4e", 0, 0.4943, 0.25], ["O", "8f", 0.0414, 0.1629, 0.9849], ["O", "8f", 0.0822, 0.2664, 0.4878], ["O", "8f", 0.0997, 0.1171, 0.8113], ["O", "8f", 0.1861, 0.4288, 0.4642], ["N", "8f", 0.1962, 0.259, 0.0449], ["H", "8f", 0.0092, 0.433, 0.836], ["H", "8f", 0.0895, 0.219, 0.591], ["H", "8f", 0.1102, 0.315, 0.485], ["H", "8f", 0.1295, 0.38, 0.1176], ["H", "8f", 0.1437, 0.1717, 0.1899], ["H", "8f", 0.2041, 0.0178, 0.4956], ["H", "8f", 0.2354, 0.0392, 0.1823]]}}, "measured": ["Measured at 301 K: a = 23.621 Å, b = 6.943 Å, c = 8.086 Å and β = 104.07° (Chen et al., CrystEngComm, 2013; COD 7209993). The relaxed volume is 5.2% smaller. In the measured cell, the relaxed fractional coordinates put every atom but H within 0.19 Å of its measured place, and every H within 0.28 Å. A measured place of H is often rough, above all where it was found with X-rays, which hardly see H and put it too near the atom that it is bonded to."], "notes_on_the_results": {"notes": ["DFT reaches this structure both by itself and after a learned potential has taken the relaxation's first steps. No distortion of lower symmetry was looked for, except any that an order of spins or orbitals brings, so the crystal may be unstable against one.", "Its volume ends 5% smaller than in the measured structure from which it began.", "Through its 9 O, Sr shares edges with 2 Sr. That count leaves out C and N.", "No moments survive from a start with parallel spins.", "The band gap is direct, at the zone-boundary point k = (1, 0, 0). The conduction bands are as low at the zone-boundary point k = (0.5, 0.5, 0), to within 0.01 eV. Here k is in the reciprocal axes of the conventional cell."]}, "run_times": {"relaxation_and_ground_state": ["The learned potential PET-MAD, first guess at the structure, which DFT may not use (68 atoms): 42 s on 4 vCPUs (AMD EPYC).", "r²SCAN+rVV10 single point, 3 runs (68 atoms): from 12 s (15 k-points, spin-polarised) to 20 s (72 k-points) on 16 vCPUs (AMD EPYC), summing to 46 s.", "r²SCAN+rVV10 relaxation, 2 runs (68 atoms, 15 k-points): 22 s (9 steps) and 26 s (12 steps) on 16 vCPUs (AMD EPYC).", "r²SCAN+rVV10 single point with band energies, 2 runs (68 atoms, 15 k-points): 18 s (bands at 24 k-points) and 20 s (bands at 49 k-points) on 16 vCPUs (AMD EPYC).", "Together these used 38 vCPU-minutes."]}}